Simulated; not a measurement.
{"formula": "Ba3PtSe2", "space_group": "Immm", "property": "electric field gradients and quadrupole couplings", "method": {"name": "r²SCAN+rVV10", "program": "dft", "known_error": "In our tests on 74 crystals, 83 quadrupole couplings of various elements lay typically 10% from the measured ones, and within 25% four times in five, though small ones can be far off."}, "notes": ["The gradients are for atoms at rest. Vzz is the tensor's principal value of largest size. A coupling is the size of eQVzz/h, for the isotope's tabulated quadrupole moment Q (Stone, IAEA, INDC(NDS)-0833, 2021). A site's number counts its element's sites in the structure's order.", "Spin–orbit coupling is left out, which can move the gradients at and beside Pt. In our tests it moved some heavy elements' by next to nothing, and Bi's in Bi₂Se₃ by over half.", "The remaining notes are on the crystal's structure and ground state.", "The gap in r²SCAN+rVV10 is typically 20 to 30% too narrow, by our tests.", "With spin–orbit coupling a gap in r²SCAN+rVV10 is usually too narrow, so it needn't be nearer the real one than the gap without."], "caution": "Some of these results are doubtful; see the notes after them.", "structure": {"cell": {"a": 4.607, "b": 6.529, "c": 13.842}, "sites": [["Ba", "2a", 0, 0, 0], ["Ba", "4i", 0, 0, 0.3384], ["Pt", "2d", 0.5, 0, 0.5], ["Se", "4j", 0.5, 0, 0.1685]], "relaxed_in": "r²SCAN+rVV10", "starting_structure": "a calculated one from the Alexandria database"}, "values": {"sites": {"Ba1": {"Vzz_1e21_V_per_m2": 9.36, "asymmetry": 0.09, "Vzz_axis": "along b (towards a neighbouring Pt)", "isotope": "137Ba", "quadrupole_coupling_size_MHz": 53.4, "highest_NQR_line_MHz": 26.7}, "Ba2": {"Vzz_1e21_V_per_m2": -4.66, "asymmetry": 0.26, "Vzz_axis": "along b (towards a neighbouring Se)", "isotope": "137Ba", "quadrupole_coupling_size_MHz": 26.6, "highest_NQR_line_MHz": 13.4}, "Pt": {"Vzz_1e21_V_per_m2": null}, "Se": {"Vzz_1e21_V_per_m2": 1.0, "asymmetry": 0.82}}}, "ground_state": {"method": "r²SCAN+rVV10", "program": "dft", "energy_above_hull_meV_per_atom": 68, "magnetic_order": "none"}, "notes_on_the_results": {"notes": ["In 10²¹ V/m², Vzz comes out as −1.12 (asymmetry 0.32) at Pt. That isn't given as a value, since it's what is left of large parts that cancel, on which our codes have disagreed.", "Where the asymmetry is near 1, Vzz's sign and axis say little."]}, "run_times": {"this_property": ["r²SCAN+rVV10 single point with electric field gradients (6 atoms, 200 k-points): 17 s on 4 vCPUs (AMD EPYC)."]}}